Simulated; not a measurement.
{"formula": "Yb4Ge3Si", "space_group": "Pmm2", "property": "relaxed structure and formation energy", "method": {"name": "r²SCAN", "program": "our DFT code", "known_error": "On alloys and other crystals with few anions or none in our tests, it missed measured formation enthalpies by 0.05 eV per atom and volumes by 1.5% on average. Its competing phases and elements may have used any of our builds. Put on one zero, their energies agreed within 0.13 meV per atom in nine of ten, but about one magnetic run in fifty ended in another state."}, "notes": ["A learned potential took the relaxation's first steps, and DFT finished it. No distortion of lower symmetry was looked for, except any that an order of spins or orbitals brings, so the crystal may be unstable against one.", "The hull is built from a list of measured and predicted phases of these elements, in the same method. Most of those were relaxed by a learned potential and then loosely by DFT, which in a few left the potential's cell as it was.", "The states at the Fermi level are averaged over about 0.1 eV.", "A label such as Yb1 counts that element's sites, in the structure's order.", "The formation energy is relative to fcc Yb, diamond Ge and diamond Si.", "Our list of phases has no other structure of this formula, so none was compared.", "r²SCAN binds trivalent Yb too weakly, by about 0.6 eV for each Yb atom beyond its usual error, and divalent YbCl₂ by 0.4, in our tests against measurement. It also puts Yb's filled 4f levels too high, which narrows the gap of a compound of divalent Yb or closes it."], "values": {"formation_energy_eV_per_atom": -0.796, "energy_above_hull_meV_per_atom": 5, "cohesive_energy_eV_per_atom": 3.85, "band_gap_eV": 0.0, "states_at_fermi_level_per_eV_per_atom": 0.93, "unenhanced_sommerfeld_coefficient_mJ_per_K2_per_mol_of_atoms": 2.2, "density_g_per_cm3": 8.59, "volume_Å3_per_atom": 22.67, "magnetic_order": "none", "formation_energy_with_spin_orbit_eV_per_atom": -0.811, "band_gap_with_spin_orbit_eV": 0.0, "states_at_fermi_level_with_spin_orbit_per_eV_per_atom": null, "dimensions_of_bonding": 3, "is_polar": true, "nearest_neighbours_Å": {"Ge–Si": 2.53, "Ge–Ge": 2.59, "Yb–Ge": 2.99}, "neighbours": {"Yb1": "3 Ge (1 at 2.99 and 2 at 3.15 Å), 4 Si at 3.01 Å and 6 Yb (2 at 3.51 and 4 at 3.76 Å)", "Yb2": "7 Ge (4 at 3.00, 1 at 3.03 and 2 at 3.18 Å) and 6 Yb (2 at 3.55 and 4 at 3.78 Å)", "Yb3": "5 Ge at 3.00 Å, 2 Si at 3.13 Å and 6 Yb (2 at 3.51 and 4 at 3.78 Å)", "Yb4": "6 Ge (4 at 3.00 and 2 at 3.20 Å), 1 Si at 3.01 Å and 6 Yb (2 at 3.55 and 4 at 3.76 Å)", "Ge1 and Ge3": "2 Ge at 2.59 Å (98° apart) and 7 Yb at 2.99 to 3.20 Å", "Ge2": "2 Si at 2.53 Å (102° apart) and 7 Yb (4 at 3.00, 1 at 3.03 and 2 at 3.15 Å)", "Si": "2 Ge at 2.53 Å (102° apart) and 7 Yb (5 at 3.01 and 2 at 3.13 Å)"}, "shortest_distances_of_other_pairs_Å": {"Si–Si": 3.91}, "lowest_mixture_of_other_formulas": [{"formula": "YbGe", "space_group": "Cmcm", "share_of_atoms": 0.75, "formation_energy_eV_per_atom": -0.823, "structure_is_by_analogy": true}, {"formula": "YbSi", "space_group": "Cmcm", "share_of_atoms": 0.25, "formation_energy_eV_per_atom": -0.732, "structure_is_from": "the Materials Project"}], "energy_above_that_mixture_meV_per_atom": 5}, "structure": {"cell": {"a": 3.913, "b": 4.374, "c": 10.597}, "sites": [["Yb", "1a", 0, 0, 0], ["Yb", "1b", 0, 0.5, 0.4996], ["Yb", "1c", 0.5, 0, 0.2745], ["Yb", "1d", 0.5, 0.5, 0.7787], ["Ge", "1a", 0, 0, 0.7176], ["Ge", "1b", 0, 0.5, 0.2134], ["Ge", "1c", 0.5, 0, 0.5576], ["Si", "1d", 0.5, 0.5, 0.0626]], "relaxed_in": "r²SCAN", "before_relaxation": {"source": "a guess, made by putting other elements into another crystal's structure, and relaxing or resizing it with learned potentials", "space_group": "Pmm2", "cell": {"a": 3.87, "b": 4.386, "c": 10.496}, "sites": [["Yb", "1a", 0, 0, 0], ["Yb", "1b", 0, 0.5, 0.4993], ["Yb", "1c", 0.5, 0, 0.2753], ["Yb", "1d", 0.5, 0.5, 0.7791], ["Ge", "1a", 0, 0, 0.7183], ["Ge", "1b", 0, 0.5, 0.2147], ["Ge", "1c", 0.5, 0, 0.5577], ["Si", "1d", 0.5, 0.5, 0.0625]]}}, "notes_on_the_results": {"notes": ["The values with spin–orbit coupling rest on a further run, with no atom moved. All the others leave it out. In our tests on six compounds, our DFT code and VASP differed by 0.01 eV per atom on average in the coupling's effect on the formation energy. The states vary steeply with energy near the Fermi level, so their average can be far from the density at that level itself.", "The relaxed crystal is itself among the listed phases, one built by analogy with a form of Ho₄Ge₃Si.", "No lower state came from starting with parallel or opposed spins."]}, "run_times": {"relaxation_and_ground_state": ["The learned potential PET-MAD, first guess at the structure, which DFT may not use (8 atoms): 12 s on 4 vCPUs (AMD EPYC).", "Our DFT code, r²SCAN single point, 11 runs (8 atoms): from 18 s (192 k-points, light settings) to 52 s (192 k-points, spin-polarised, light settings) on 4 vCPUs (Intel Xeon), summing to 6.4 min.", "Our DFT code, r²SCAN relaxation (8 atoms, 192 k-points, 6 steps): 15 s on 16 vCPUs (Intel Xeon).", "Our DFT code, r²SCAN single point with band energies (8 atoms, 240 k-points, bands at 237 k-points): 19 s on 16 vCPUs (Intel Xeon).", "Our DFT code, r²SCAN single point with density of states (8 atoms, 120 k-points, 960-point k-mesh for the density of states): 21 s on 16 vCPUs (Intel Xeon).", "Our DFT code, r²SCAN+SOC single point with density of states (8 atoms, 120 k-points, 960-point k-mesh for the density of states): 24 s on 16 vCPUs (AMD EPYC).", "Together these used 47 vCPU-minutes."]}}